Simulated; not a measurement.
{"formula": "InI", "space_group": "Cmcm", "property": "the gap, split-off energies, and Rashba and valley splittings of an insulator", "method": {"name": "a study of the band edges with spin–orbit coupling, starting from the crystal as relaxed in r²SCAN+rVV10", "program": "dft", "settings": {"functional": "r2SCAN"}, "run_in": "r²SCAN with spin–orbit coupling", "as_run": ["The DFT code calculated the crystal again in r²SCAN with spin–orbit coupling, self-consistently and with no atom moved."], "in_general": "The DFT code finds the band edges self-consistently with spin–orbit coupling, on the ground state's structure. A Rashba or other linear coefficient is half the slope at which the spins' branches part, from where time reversal joins them. In r²SCAN, split-off energies lie typically 5% under the measurements in Carrier and Wei (arXiv:cond-mat/0403409). One giant Rashba splitting matches Sakano's photoemission (arXiv:1205.3005). The gaps are too narrow. The DFT code gives the levels and spins. Our own scripts take their differences and slopes, and take the crystal field out of a split-off energy by Hopfield's model."}, "notes": ["The DFT code calculated the crystal again in r²SCAN with spin–orbit coupling, self-consistently and with no atom moved.", "The crystal has an inversion, which with time reversal keeps every level twofold, so no band's spins are split."], "structure": {"cell": {"a": 4.831, "b": 12.653, "c": 4.711}, "sites": [["In", "4c", 0, 0.0995, 0.25], ["I", "4c", 0, 0.353, 0.25]], "relaxed_in": "r²SCAN+rVV10", "starting_structure": "a measured one from the Crystallography Open Database"}, "values": {"band_gap_with_spin–orbit_coupling_in_r²SCAN_in_eV": 1.22, "split-off_energy_of_the_valence_edge_in_r²SCAN_in_eV": null, "spin_splitting_at_the_valence_edge_in_r²SCAN_in_meV": 0, "linear_coefficient_of_the_valence_edge's_spin_splitting_in_r²SCAN_in_eV_Å": 0, "share_of_Rashba's_pattern_in_the_valence_edge's_spins_in_r²SCAN_in_%": 0, "share_of_the_valence_edge's_spins_on_one_axis_in_r²SCAN_in_%": null, "overall_share_of_the_valence_edge's_spins_on_one_axis_in_r²SCAN_in_%": null, "split-off_energy_of_the_conduction_edge_in_r²SCAN_in_eV": null, "spin_splitting_at_the_conduction_edge_in_r²SCAN_in_meV": 0, "linear_coefficient_of_the_conduction_edge's_spin_splitting_in_r²SCAN_in_eV_Å": 0, "share_of_Rashba's_pattern_in_the_conduction_edge's_spins_in_r²SCAN_in_%": 0, "share_of_the_conduction_edge's_spins_on_one_axis_in_r²SCAN_in_%": null, "overall_share_of_the_conduction_edge's_spins_on_one_axis_in_r²SCAN_in_%": null, "valley_splitting_of_the_valence_edge_in_r²SCAN_in_meV": 0}, "notes_on_the_results": {"notes": ["Band gap with the coupling: 1.22 eV, indirect, from a point near k = (0.57, 0, 0) to a point near k = (0, 1, 0.32), against 1.26 eV without it. Here k is in the reciprocal axes of the conventional cell.", "Without the coupling, neither edge is a threefold level that lies clear of the other bands, so no split-off energy is given."]}, "run_times": {"this_calculation": ["r²SCAN single point, 2 runs (4 atoms): 2 s (75 k-points) and 6 s (256 k-points) on 4 vCPUs.", "r²SCAN single point with band energies, 3 runs (4 atoms, 75 k-points): from 6 s (bands at 98 k-points) to 11 s (bands at 21 k-points) on 4 vCPUs (AMD EPYC), summing to 25 s.", "r²SCAN+SOC single point with band energies (4 atoms, 75 k-points, with a search for the band edges over many further k-points): 1.9 min on 16 vCPUs (Intel Xeon).", "Together these used 33 vCPU-minutes."]}}